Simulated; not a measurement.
{"fragment": "CH3CH2CH3", "formula": "C3H8", "face": "C54-TiSi₂(111)", "about": "Part of a network of reactions for the thermal atomic layer deposition of TiSi2 on itself. The slab was cut from the crystal at rev-vdW-DF2's lattice (a = 4.805, b = 8.267, c = 8.541 Å), and is 6.9 Å thick, with its lowest 42% of atoms held and Si outermost. In rev-vdW-DF2 it had the lowest surface energy of 26 endings of 9 low-index faces that aren't polar, each in its smallest cell, at chemical potentials midway between those of the film's equilibria with its two neighbouring solids. In rev-vdW-DF2's tests of this slab with Cl, CO and an adatom, a finer k-mesh than the energies' moved an energy of adsorption by up to 0.01 eV (1.1%), a wider cell (where the site was the same) by 0.006 eV (0.5%), and more held layers by 0.04 eV (3.5%), where the percentages are of those energies' mean size. The film is taken to be this form of the crystal, though it may grow in another, or be amorphous.", "method": "Plane-wave PAW DFT. rev-vdW-DF2 made the structures and vibrations, from starts that learned potentials proposed, and r²SCAN+rVV10, optB88-vdW and RPBE are single points on those structures. optB88-vdW is close kin to rev-vdW-DF2, so their agreement shows little, and RPBE has no dispersion, so it binds large fragments too weakly. A star marks what is adsorbed. Each fragment is alone in its cell on a clean face, where a film that grows is crowded and rough. Energies are electronic, with no zero-point energy unless they say so. The slab is Ti24Si48, with its lowest 30 atoms held, in a cell of 1.36 nm² by 25 Å, with a dipole correction. Its k-mesh is 2×2 shifted for structures and 3×3 for energies, which are extrapolated from a Gaussian smearing of 0.2 eV. Each energy had a search for lower electronic states. rev-vdW-DF2's also tested for a magnet, and the other methods have spin only where it found one. Free molecules and solids were relaxed in rev-vdW-DF2 too, in cells and meshes of their own, and each method has one cutoff for them and the slab. Atoms count as bonded within 1.22 times the sum of their covalent radii plus 0.1 Å, and hollows of different stacking aren't told apart. Wavenumbers are with the slab held still, so by the reduced mass the stretch of a bond to one of its atoms is too low, by up to about half where that atom is much the lighter.", "search": "The learned potential PET-MAD relaxed 112 starts, which were made by docking it at random sites. It then tried 64 changes to the lowest. Another learned potential relaxed 144 more starts. DFT relaxed 5 of the proposed structures.", "known_errors": ["Against 9 binding energies of H, O and small molecules on Ru, Rh and Ir, derived from measurements, the mean absolute error was 0.33 eV (29% of the mean size) in rev-vdW-DF2, 0.49 (43%) in r²SCAN+rVV10, 0.33 (29%) in optB88-vdW and 0.29 (25%) in RPBE. In rev-vdW-DF2, all of them were too strong. RPBE's error is mostly that of NH₃ and two alkanes, which it binds too weakly or not at all. In rev-vdW-DF2, 7 differences between them of over 0.2 eV (0.61 on average) were 25% off, and 100% had the right sign. So rev-vdW-DF2 missed our pass mark (0.2 eV and 25%, with differences under 50% off and 85% right in sign). Trends between faces are barely tested. No measured case had a halogen, a precursor or a large ligand, or was on Mo or a compound.", "A random 75 early fragments were searched again, about three times as hard and from another seed. In rev-vdW-DF2 that found a state over 0.1 eV lower (3% of a mean formation energy) in 6 of them, by at most 0.8 eV. The larger ones among them had had about 50 to 65 starts on PET-MAD, where later ones have 112."], "adsorption_energy_eV": {"reaction": "CH3CH2CH3(g) → CH3CH2CH3*", "rev-vdW-DF2": -0.29, "r²SCAN+rVV10": -0.29, "optB88-vdW": -0.37, "RPBE": 0.16, "range": "0.53 eV, 191% of their mean size (0.08 eV without RPBE)", "signs": "differ, but only by RPBE's"}, "formation_energy_eV": {"reaction": "3 CH4(g) → CH3CH2CH3* + 2 H2(g)", "rev-vdW-DF2": 1.04, "r²SCAN+rVV10": 1.21, "optB88-vdW": 0.97, "RPBE": 1.76, "range": "0.79 eV, 63% of their mean size (0.24 eV without RPBE)", "signs": "agree"}, "desorption": {"about": "Whole, by detailed balance with an ideal gas, assuming that every collision sticks with no barrier, on 15 sites a nm². It may react sooner. The adsorbate's atoms vibrate harmonically on a rigid slab, with imaginary modes and those under 50 cm⁻¹ raised to that, which understates the entropy of what is loosely bound.", "°C": [200, 300, 400], "rev-vdW-DF2_zero_point_change_on_adsorbing_eV": 0.01, "free_energy_of_adsorption_at_10_Pa_eV": {"rev-vdW-DF2": [0.77, 0.98, 1.18], "r²SCAN+rVV10": [0.77, 0.98, 1.18], "optB88-vdW": [0.69, 0.9, 1.11]}, "log10_rate_constant_per_s": {"rev-vdW-DF2": [12.3, 12.6, 12.9], "r²SCAN+rVV10": [12.3, 12.6, 12.9], "optB88-vdW": [11.5, 12.0, 12.3], "range": [0.8, 0.6, 0.6]}, "unbound_at_this_structure_or_too_weakly_bound_for_a_rate_in": ["RPBE"]}, "in_rev-vdW-DF2": {"bonded": "no bond to the slab", "bonds_to_the_slab_Å": "none, and the nearest contact is 3.06 Å", "own_bonds_Å": {"C1–C5": 1.53, "C5–C8": 1.53}, "bader_charge_e": -0.05, "bader_charges_e": {"C1": 0.02, "C5": 0.06, "C8": 0.02}, "work_function_eV": {"clean": 4.68, "with_it": 4.61}, "largest_move_of_a_slab_atom_Å": 0.03, "wavenumbers_cm-1": "24i 40 51 61 77 86 225 273 362 719 857 879 900 1043 1138 1165 1266 1316 1350 1369 1421 1431 1439 1449 1453 2864 2918 2922 2936 2978 2985 2991 2993", "poses_and_their_eV_above_it_on_the_structures_mesh": [["no bond to the slab", 0.0], ["no bond to the slab", 0.02]], "structure_Å": "C1 0.00 0.00 3.10; H2 0.73 -0.34 2.34; H3 -0.93 -0.56 2.92; H4 0.39 -0.29 4.09; C5 -0.22 1.51 3.02; H6 -0.66 1.76 2.03; H7 -0.97 1.82 3.76; C8 1.07 2.31 3.21; H9 1.82 2.05 2.44; H10 0.89 3.39 3.15; H11 1.52 2.10 4.19"}, "run_times": ["a search for a fragment's poses with the learned potential PET-MAD (83 atoms): 687 s on 16 vCPUs (AMD EPYC).", "relaxations with a learned potential, and not DFT (83 atoms): 9 s on one shared H100.", "rev-vdW-DF2 relaxation of a slab, 6 runs (72 to 83 atoms): 25 to 269 s each on 16 vCPUs (AMD EPYC).", "rev-vdW-DF2 single point on a slab, with a search for lower electronic states, 3 runs (72 to 83 atoms): 14 to 341 s each on 16 vCPUs (AMD EPYC).", "r²SCAN+rVV10 single point on a slab, with a search for lower electronic states, 2 runs (72 to 83 atoms): 85 to 192 s each on 16 vCPUs (AMD EPYC).", "optB88-vdW single point on a slab, with a search for lower electronic states, 2 runs (72 to 83 atoms): 27 to 63 s each on 16 vCPUs (AMD EPYC).", "RPBE single point on a slab, with a search for lower electronic states, 2 runs (72 to 83 atoms): 19 to 37 s each on 16 vCPUs (AMD EPYC).", "rev-vdW-DF2 force constants of an adsorbate by finite differences in the DFT code, 2 runs (83 atoms): 584 to 723 s each on 16 vCPUs (AMD EPYC)."]}